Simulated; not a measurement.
{"formula": "Mn2CoPt8", "space_group": "C2/m", "property": "Bader charges", "method": {"name": "r²SCAN, with Bader's analysis of the density", "program": "our DFT code", "known_error": "In our tests on over 100 crystals, our DFT code's and VASP's mean charges of an element differed by 0.01 e in the median, and by about 0.3 e at most, in perchlorates, where our DFT code's match a calculation with all the electrons."}, "notes": ["Sites are numbered by element in the order of the structure's list, and are given only where an element's atoms differ by 0.05 e or more.", "A Bader charge is not an oxidation state: in a salt it's usually smaller, and in an alloy it also counts how the atoms share the space.", "Our own script averages the atoms' charges, and gives any maximum of the density on a bond between two like atoms of a non-metal or metalloid to those atoms.", "Electrons between the atoms, as in an electride, count as an atom's unless the density has a maximum there.", "The values leave out spin–orbit coupling.", "The remaining notes are on the crystal's structure and ground state.", "r²SCAN puts the magnetic metals Cr, Fe and Co too low in energy beside many of their compounds, so one that has been made can seem unstable, most of all where that element is among its competing phases.", "r²SCAN can give a metal moments that are too large, or that the real one lacks, and can choose the wrong order."], "caution": "The crystal's structure or ground state is in some doubt; see the notes after the results.", "structure": {"cell": {"a": 13.999, "b": 3.924, "c": 6.165, "beta": 105.59}, "sites": [["Mn", "4i", 0.2744, 0, 0.3578], ["Co", "2a", 0, 0, 0], ["Pt", "4i", 0.0944, 0, 0.4495], ["Pt", "4i", 0.1793, 0, 0.9154], ["Pt", "4i", 0.3612, 0, 0.8111], ["Pt", "4i", 0.4537, 0, 0.2728]], "relaxed_in": "r²SCAN", "starting_structure": "a calculated one from the Alexandria database"}, "values": {"mean_charges_e": {"Mn": 1.05, "Co": 0.75, "Pt": -0.36}, "charges_of_unlike_sites_e": {"Pt1": -0.39, "Pt2": -0.36, "Pt3": -0.42, "Pt4": -0.25}, "mean_basin_volumes_Å3": {"Mn": 9.8, "Co": 10.1, "Pt": 16.7}}, "ground_state": {"method": "r²SCAN", "program": "our DFT code", "energy_above_hull_meV_per_atom": 78, "magnetic_order": "ferrimagnetic", "kind_of_order_is_decided_in_this_method": false}, "notes_on_the_results": {"notes": ["The remaining notes are on the crystal's structure and ground state.", "The magnetic order is undecided, since most of the net moment is that of Co spins, alone or in chains or layers, on which the other spins' couplings largely cancel, and no order was obtained that differs only in that these alternate.", "In its magnetic order, a distortion shifts atoms by up to 0.01 Å, which is averaged out in the structure that is given."]}, "run_times": {"this_property": ["Our DFT code, r²SCAN single point with Bader charges (11 atoms, 588 k-points, spin-polarised): 3.3 min on 16 vCPUs (Intel Xeon)."]}}